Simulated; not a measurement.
{"material": "amorphous Si₆₇Ge₁₈Na₁₅ oxide", "family": "silicate glasses and oxynitrides", "design": {"base": "Si", "second": "Ge", "second_percent": 18, "third": "Na", "third_percent": 15, "fourth": null, "fourth_percent": 0, "nitrogen": 0}, "nominal_atomic_percent": {"Ge": 6.49, "Na": 5.41, "O": 63.96, "Si": 24.14}, "method": "One cell of this glass, which learned potentials quenched from the melt and DFT then relaxed. One cell's values scatter about the glass's. Springs kept the hot anions from pairing. So fast a quench leaves more disorder than a real glass has, and the composition may really crystallise or unmix. VASP then calculated the cells in r²SCAN+rVV10 at one k-point, without spin. A cell counts as relaxed if no force is over 0.15 eV/Å. A learned potential proposes how the ions follow a strain or a field, and directions in which it slides are pinned. That can leave one cell's modulus a fifth too high. The moduli are Voigt's averages, an upper bound. Neighbours are counted within 1.32 times the cation's usual distance to its three nearest anions, and their means are over the cations. The mean bond length averages each kind of bond's median. The formation energy is from the elements' crystals and molecules, whose runs had their own cutoff and k-meshes, with no correction. The electrons' responses are plain r²SCAN's. The spectrum is of independent electrons on a finer mesh, with the empty bands raised by HSE06's shift. Tauc's line is fitted where α is 30,000 to 200,000 per cm, and no gap is given where it ends well below the cells' lowest transitions. The index is at 633 nm, from ε∞ in a finite field, with that spectrum's dispersion.", "check_against_measurements": {"summary": "Against measurements on dense films and bulk glasses of oxides and oxynitrides, this method's mean error, and its root-mean-square error in a change, were: density 1% low and 5% (45 cases); Young's modulus 18% low and 21% (29 cases); index 1% high and 3% (34 cases); dielectric constant κ 3% low and 37% (76 cases); Tauc gap 13% low and 23% (31 cases, and 1 with no value). Over amorphous materials of all sorts, they were 1% high and 2% for 50 bond lengths, and 1% high and 13% for 53 coordination numbers. No formation energy or thermal conductivity was compared.", "properties": {"density": {"bar": "met", "least_change_taken_as_resolved": "12%"}, "Young's modulus": {"bar": "missed, with an error in a change of 21% (23% among films), against a bar of 11% and 64% for predicting no change", "least_change_taken_as_resolved": "26%"}, "refractive index": {"bar": "missed, with an error in a change of 4.1% among films, against a bar of 3.5% and 19% for predicting no change", "least_change_taken_as_resolved": "7%"}, "dielectric constant κ": {"bar": "missed, with an error in a change of 37% (45% among films), against a bar of 15% and 90% for predicting no change", "least_change_taken_as_resolved": "57%"}, "Tauc gap": {"bar": "missed, with an error in a change of 23%, against a bar of 9% and 39% for predicting no change", "least_change_taken_as_resolved": "26%"}, "mean bond length": {"bar": "missed, with an error in a change of 2.7% among films, against a bar of 2% and 22% for predicting no change", "least_change_taken_as_resolved": "4%"}, "mean coordination number": {"bar": "missed, with an error in a change of 13% (15% among films), against a bar of 10% and 69% for predicting no change", "least_change_taken_as_resolved": "17%"}}}, "atoms_in_the_cell": {"Ge": 7, "Na": 4, "O": 64, "Si": 24}, "density_g_per_cm3": 2.672, "youngs_modulus_gpa": 64.823, "mean_coordination": 4.086, "mean_bond_length_angstrom": 1.758, "formation_energy_ev_per_atom": -2.677, "static_dielectric_constant": 4.759, "refractive_index": 1.519, "tauc_gap_ev": 5.856, "bulk_modulus_gpa": 33.689, "shear_modulus_gpa": 27.484, "electronic_dielectric_constant": 2.279, "hse06_gap_between_levels_at_gamma_ev": 4.95, "failures": [], "structure_from_the_learned_potential": {"cubic_cell_side_angstrom": 11.307, "positions_angstrom": {"Ge": [[7.086, 7.664, 10.098], [10.237, 0.176, 2.489], [7.3, 4.821, 7.614], [0.292, 5.33, 10.669], [5.369, 0.812, 9.122], [9.779, 6.204, 6.041], [7.959, 10.364, 0.729]], "Na": [[2.067, 7.842, 7.178], [4.198, 7.598, 4.827], [3.568, 8.841, 10.106], [3.052, 6.634, 1.854]], "O": [[5.648, 3.861, 0.128], [10.411, 4.537, 9.671], [8.281, 9.431, 7.459], [5.401, 2.988, 2.66], [1.097, 8.417, 1.742], [9.636, 1.656, 1.766], [5.623, 7.999, 2.025], [6.167, 6.051, 7.155], [5.632, 7.852, 9.184], [6.356, 10.778, 8.622], [2.739, 2.327, 6.021], [0.861, 6.063, 2.848], [8.64, 6.676, 4.821], [8.105, 3.126, 0.069], [3.34, 3.899, 1.371], [6.599, 10.457, 1.843], [4.345, 0.107, 10.364], [4.416, 8.067, 6.876], [2.196, 0.545, 7.841], [1.625, 9.088, 9.032], [0.168, 9.964, 11.146], [3.13, 4.1, 10.075], [0.597, 11.04, 2.211], [5.245, 5.536, 2.085], [2.117, 6.997, 4.973], [1.43, 6.001, 9.54], [10.324, 2.04, 10.591], [8.087, 0.741, 7.047], [4.6, 1.476, 7.713], [8.179, 0.524, 11.157], [10.963, 6.497, 0.508], [8.955, 5.127, 7.111], [3.507, 6.647, 11.054], [7.647, 8.717, 3.542], [3.023, 2.056, 3.498], [5.369, 0.883, 4.116], [6.37, 10.517, 5.974], [7.096, 4.595, 9.342], [7.721, 6.391, 2.412], [7.13, 3.25, 6.812], [7.658, 9.084, 10.931], [10.023, 0.377, 4.192], [9.49, 2.478, 5.711], [6.365, 2.08, 9.691], [11.232, 11.207, 8.927], [10.163, 7.617, 6.994], [0.989, 4.003, 0.302], [2.615, 10.415, 0.682], [3.757, 11.124, 5.824], [5.114, 9.626, 3.941], [11.286, 0.71, 6.459], [6.746, 6.503, 0.038], [9.12, 2.684, 8.37], [11.178, 5.502, 5.311], [10.23, 8.897, 9.24], [0.555, 2.276, 4.444], [4.333, 0.832, 1.633], [9.34, 10.153, 1.782], [3.839, 6.043, 8.45], [0.419, 2.448, 8.441], [2.092, 4.384, 4.435], [8.307, 7.226, 8.936], [2.5, 1.782, 11.298], [10.03, 7.625, 2.748]], "Si": [[5.141, 10.869, 5.026], [1.103, 9.941, 1.12], [4.512, 1.677, 3.004], [0.054, 7.148, 1.951], [1.252, 5.803, 4.46], [10.667, 1.484, 5.194], [10.425, 2.964, 9.265], [0.629, 0.908, 7.928], [2.089, 2.787, 4.603], [7.288, 10.68, 7.289], [9.247, 8.317, 8.144], [4.938, 4.046, 1.538], [3.423, 0.494, 0.35], [8.563, 7.371, 3.386], [2.476, 3.411, 0.071], [9.066, 1.838, 0.256], [8.448, 2.301, 6.948], [3.054, 5.752, 9.841], [3.322, 1.047, 6.82], [0.291, 9.727, 9.526], [6.357, 6.604, 1.586], [6.821, 3.43, 10.425], [5.021, 7.025, 7.864], [6.271, 9.244, 2.856]]}}, "structure_relaxed_by_dft": {"cubic_cell_side_angstrom": 11.262, "positions_angstrom": {"Ge": [[7.066, 7.604, 10.066], [10.189, 0.185, 2.482], [7.271, 4.836, 7.566], [0.27, 5.309, 10.614], [5.365, 0.796, 9.083], [9.799, 6.183, 6.033], [7.921, 10.328, 0.727]], "Na": [[2.07, 7.992, 7.018], [4.389, 7.341, 4.859], [3.559, 8.8, 10.077], [3.061, 6.824, 1.907]], "O": [[5.607, 3.849, 0.155], [10.336, 4.534, 9.609], [8.299, 9.404, 7.42], [5.375, 2.982, 2.697], [1.083, 8.384, 1.724], [9.594, 1.667, 1.756], [5.6, 7.974, 1.971], [6.142, 6.076, 7.094], [5.606, 7.832, 9.167], [6.39, 10.734, 8.615], [2.714, 2.3, 5.987], [0.847, 6.025, 2.811], [8.643, 6.673, 4.833], [8.068, 3.144, 0.058], [3.296, 3.852, 1.394], [6.556, 10.435, 1.844], [4.328, 0.085, 10.311], [4.37, 8.072, 6.865], [2.185, 0.557, 7.847], [1.619, 9.067, 9.007], [0.174, 10.005, 11.116], [3.106, 4.069, 10.049], [0.604, 11.001, 2.247], [5.195, 5.523, 2.111], [2.234, 6.966, 4.844], [1.422, 5.975, 9.498], [10.278, 2.034, 10.531], [8.016, 0.748, 6.937], [4.61, 1.431, 7.648], [8.128, 0.534, 11.103], [10.886, 6.479, 0.49], [8.944, 5.105, 7.084], [3.481, 6.612, 11.046], [7.592, 8.678, 3.538], [3.009, 1.98, 3.472], [5.352, 0.827, 4.116], [6.306, 10.396, 5.975], [7.028, 4.615, 9.293], [7.67, 6.346, 2.443], [7.076, 3.275, 6.745], [7.626, 9.012, 10.924], [9.941, 0.374, 4.182], [9.465, 2.501, 5.688], [6.319, 2.1, 9.639], [11.142, 11.157, 8.862], [10.179, 7.591, 6.997], [0.945, 3.969, 0.294], [2.632, 10.353, 0.717], [3.691, 11.039, 5.8], [5.052, 9.532, 3.925], [0.002, 0.699, 6.405], [6.74, 6.427, 0.044], [9.03, 2.661, 8.335], [11.22, 5.517, 5.314], [10.181, 8.841, 9.27], [0.541, 2.261, 4.383], [4.37, 0.834, 1.603], [9.3, 10.107, 1.782], [3.852, 6.005, 8.441], [0.39, 2.458, 8.371], [2.114, 4.342, 4.374], [8.272, 7.178, 8.879], [2.467, 1.747, 0.004], [9.98, 7.606, 2.734]], "Si": [[5.084, 10.764, 5.021], [1.104, 9.919, 1.136], [4.516, 1.641, 3.0], [0.037, 7.118, 1.931], [1.311, 5.777, 4.399], [10.615, 1.482, 5.16], [10.35, 2.961, 9.205], [0.613, 0.91, 7.888], [2.081, 2.748, 4.554], [7.269, 10.625, 7.248], [9.234, 8.282, 8.131], [4.888, 4.028, 1.566], [3.423, 0.479, 0.351], [8.526, 7.344, 3.389], [2.438, 3.378, 0.088], [9.02, 1.847, 0.246], [8.384, 2.31, 6.891], [3.041, 5.722, 9.818], [3.299, 1.025, 6.793], [0.279, 9.704, 9.506], [6.324, 6.559, 1.584], [6.771, 3.447, 10.384], [4.988, 7.022, 7.843], [6.224, 9.208, 2.837]]}}, "run_times": ["melt and quench on the learned potential PET-MAD-S 1.6 (with VASP's single points, to correct its pressure), 6 runs (99 to 102 atoms): 3,555 to 7,208 s each on 4 vCPUs (AMD EPYC, Intel Xeon).", "r²SCAN+rVV10 relaxation in VASP, 6 runs (99 to 102 atoms): 641 to 2,134 s each on 16 vCPUs (AMD EPYC, Intel Xeon).", "r²SCAN response to a field in VASP, 4 runs (99 to 102 atoms): 1,425 to 2,596 s each on 16 vCPUs (AMD EPYC, Intel Xeon).", "r²SCAN response to a field in VASP (again, by damped steps, as the Born charges had missed their sum rule), 3 runs (99 to 102 atoms): 1,392 to 3,235 s each on 16 vCPUs (AMD EPYC, Intel Xeon).", "r²SCAN+rVV10 force constants in VASP, 4 runs (99 to 102 atoms): 775 to 1,438 s each on 16 vCPUs (AMD EPYC, Intel Xeon).", "r²SCAN+rVV10 elastic constants in VASP, 6 runs (99 to 102 atoms): 1,788 to 3,564 s each on 16 vCPUs (AMD EPYC, Intel Xeon).", "HSE06 levels in VASP, 4 runs (99 to 102 atoms): 203 to 271 s each on 16 vCPUs (AMD EPYC).", "r²SCAN optical spectrum in VASP, 4 runs (99 to 102 atoms): 557 to 1,268 s each on 16 vCPUs (AMD EPYC)."]}